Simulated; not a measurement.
{"formula": "AgSn2(PO4)3", "space_group": "R-3", "property": "electric field gradients and quadrupole couplings", "method": {"name": "r²SCAN", "program": "dft", "known_error": "In our tests on 74 crystals, 83 quadrupole couplings of various elements lay typically 10% from the measured ones, and within 25% four times in five, though small ones can be far off."}, "notes": ["The gradients are for atoms at rest. Vzz is the tensor's principal value of largest size. A coupling is the size of eQVzz/h, for the isotope's tabulated quadrupole moment Q (Stone, IAEA, INDC(NDS)-0833, 2021). A site's number counts its element's sites in the structure's order.", "Spin–orbit coupling is left out, which can move the gradients at and beside Sn. In our tests it moved some heavy elements' by next to nothing, and Bi's in Bi₂Se₃ by over half.", "The remaining notes are on the crystal's structure and ground state.", "r²SCAN puts Cu's and Ag's filled d levels too high, so such a compound's gap is typically 0.8 to 1.5 eV too narrow, and can close."], "structure": {"cell": {"a": 8.503, "c": 22.761}, "sites": [["Ag", "3a", 0, 0, 0], ["Ag", "3b", 0, 0, 0.5], ["Sn", "6c", 0, 0, 0.1458], ["Sn", "6c", 0, 0, 0.351], ["P", "18f", 0.0011, 0.2921, 0.7499], ["O", "18f", 0.0061, 0.803, 0.1927], ["O", "18f", 0.0239, 0.1946, 0.0881], ["O", "18f", 0.0628, 0.2225, 0.6977], ["O", "18f", 0.068, 0.2109, 0.4077]], "relaxed_in": "r²SCAN", "starting_structure": "a guess, made by putting other elements into another crystal's structure, and relaxing or resizing it with learned potentials"}, "values": {"sites": {"Ag1": {"Vzz_1e21_V_per_m2": -5.34, "asymmetry": 0.0}, "Ag2": {"Vzz_1e21_V_per_m2": -5.44, "asymmetry": 0.0}, "Sn1": {"Vzz_1e21_V_per_m2": -1.12, "asymmetry": 0.0}, "Sn2": {"Vzz_1e21_V_per_m2": -0.99, "asymmetry": 0.0}, "P": {"Vzz_1e21_V_per_m2": 0.46, "asymmetry": 0.61}, "O1": {"Vzz_1e21_V_per_m2": 12.4, "asymmetry": 0.2, "Vzz_axis": "towards a neighbouring P", "isotope": "17O", "quadrupole_coupling_size_MHz": 7.65, "highest_NQR_line_MHz": 2.28}, "O2": {"Vzz_1e21_V_per_m2": 10.9, "asymmetry": 0.51, "Vzz_axis": "at 15° to its shortest bond (to P)", "isotope": "17O", "quadrupole_coupling_size_MHz": 6.72, "highest_NQR_line_MHz": 1.93}, "O3": {"Vzz_1e21_V_per_m2": 11.7, "asymmetry": 0.23, "Vzz_axis": "at 12° to its shortest bond (to P)", "isotope": "17O", "quadrupole_coupling_size_MHz": 7.25, "highest_NQR_line_MHz": 2.15}, "O4": {"Vzz_1e21_V_per_m2": 11.0, "asymmetry": 0.43, "Vzz_axis": "at 13° to its shortest bond (to P)", "isotope": "17O", "quadrupole_coupling_size_MHz": 6.79, "highest_NQR_line_MHz": 1.97}}}, "ground_state": {"method": "r²SCAN", "program": "dft", "energy_above_hull_meV_per_atom": 0, "magnetic_order": "none"}, "notes_on_the_results": {"notes": ["By Löwdin's projections, O1's p orbital along the axis of Vzz holds 1.51 electrons, and the two across it 1.82 each on average; O3's p orbital along the axis of Vzz holds 1.51 electrons, and the two across it 1.81 each on average; O4's p orbital along the axis of Vzz holds 1.52 electrons, and the two across it 1.80 each on average. These counts move charge from anions to cations, so they compare only between sites with like neighbours, and to about 0.03 electron. In our tests such counts followed large changes of a gradient, but not always those of about 10%."]}, "run_times": {"this_property": ["r²SCAN single point with electric field gradients (36 atoms, 98 k-points): 16 s on 16 vCPUs (Intel Xeon).", "r²SCAN single point (36 atoms, 98 k-points): 15 s on 16 vCPUs (AMD EPYC).", "Together these used 8.3 vCPU-minutes."]}}